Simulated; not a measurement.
{"formula": "Sc3TiNi8", "space_group": "R3m", "property": "optical response and colour of a metal", "method": {"name": "r²SCAN", "program": "dft", "known_error": "In our tests on 21 metals, its reflectance near 633 nm missed the measured one by 4 percentage points in the median, but by 19 to 28 in copper, TiN and AuAl₂, and in an earlier test by 38 in VN."}, "notes": ["The spectrum is that of independent particles, without local fields or spin–orbit coupling. The free electrons' damping isn't calculated, but taken as 0.1 eV. The transitions between bands are smeared by 0.1 eV, and their lifetimes, which would smooth peaks and dips, are left out.", "A reflectance is a flat surface's at normal incidence, and the colour is that of its mirror reflection in daylight. They and ε are means over polarisations. The film is free-standing and has that mean ε, and the sunlight is AM1.5G. The sphere is far smaller than the wavelength, and a value for a range is a mean over photon energy.", "The lowest plasmon is taken as the first energy at which ε₁ rises through zero with an ε₂ under 2, or under 5 if that zero is sharp. The strongest peak of energy loss can lie far higher. Over 8 eV ε₁ often grazes zero, so the plasmon can be many eV wide, and another zero could have counted. Its energy hasn't been tested against measurement."], "values": {"unscreened_plasma_energy_of_free_electrons_eV": 2.78, "least_unscreened_plasma_energy_over_polarisations_eV": 2.46, "polarisation_of_plasmon_and_onset": "across c", "lowest_plasmon_eV": 9.72, "interband_onset_eV": null, "reflectance_percent": {"450 nm": 55, "550 nm": 64, "633 nm": 72, "650 nm": 74}, "permittivity_at_633_nm": {"ε1": -17, "ε2": 21}, "interband_ε2": {"0.5 eV": 111, "0.75 eV": 67, "1 eV": 51, "1.25 eV": 50, "1.5 eV": 48, "2 eV": 20, "3 eV": 14, "5 eV": 7.9}, "plasmonic_quality_−ε1/ε2_at_633_nm": 0.8, "colour_CIELAB": {"L*": 84, "a*": 2, "b*": 9, "C*": 9}, "sunlight_absorbed_by_an_opaque_piece_percent": 33, "daylight_through_a_10_nm_film_percent": 23, "width_of_hyperbolic_range_eV": 0.0, "absorption_of_a_small_sphere_in_water_um2_per_um3": {"400 to 700 nm": 16, "700 to 1350 nm": 2.9}, "mean_interband_ε2_from_800_to_2500_nm": 61}, "structure": {"cell": {"a": 4.805, "c": 23.573}, "sites": [["Sc", "3a", 0, 0, 0], ["Sc", "3a", 0, 0, 0.1265], ["Sc", "3a", 0, 0, 0.5035], ["Ti", "3a", 0, 0, 0.6267], ["Ni", "3a", 0, 0, 0.3141], ["Ni", "3a", 0, 0, 0.8139], ["Ni", "9b", 0.1661, 0.8339, 0.8988], ["Ni", "9b", 0.1675, 0.8325, 0.396]], "relaxed_in": "r²SCAN", "starting_structure": "a calculated one from the Alexandria database"}, "ground_state": {"method": "r²SCAN", "program": "dft", "energy_above_hull_meV_per_atom": 39, "magnetic_order": "none"}, "notes_on_the_results": {"notes": ["The free electrons' plasma energy is 2.78 eV (2.9 across c and 2.5 along c). The plasmon is given for light polarised across c, where the crystal conducts best. That polarisation's ε₁ first rises through zero at 0.36 eV, but with an ε₂ of 118 that is too damped to count as a plasmon. The lowest zero that is sharp, or has little loss, is the plasmon at 9.72 eV.", "For light polarised across c, the ε₂ of the transitions between bands is already over 1 at 0.3 eV, the lowest energy that is looked at, so no onset is given. A clear window, in which it stays under 1 just above the plasmon, is looked for only where the plasmon lies under 5 eV.", "The absorption of a small sphere of it in water has no strong, clear peak between 0.5 and 5 eV, but rises to 67 μm² per μm³ by 5 eV. The sphere's plasmon needs ε₁ near −3.5 and a small ε₂.", "From 1.22 eV to 1.38 eV, ε₁ is negative for one polarisation and positive for another. But to count as hyperbolic it has to be larger in size than ε₂ in both, and no such range is 0.05 eV wide. Within that stretch it comes nearest at 1.32 eV, where ε is 0.95 + 47i across c and −6.4 + 51i along c."]}, "run_times": {"this_property": ["r²SCAN single point with independent-particle optics (12 atoms, 500 k-points, 205 bands, k·p interpolation between the k-points): 2.1 min on 4 vCPUs (AMD EPYC)."]}}